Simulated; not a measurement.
{"formula": "LiBa2CuAs2", "space_group": "P-6m2", "property": "relaxed structure and formation energy", "method": {"name": "r²SCAN+rVV10", "program": "dft"}, "notes": ["A learned potential took the relaxation's first steps, and DFT finished it. No distortion of lower symmetry was looked for, except any that an order of spins or orbitals brings, so the crystal may be unstable against one.", "The hull is built from a list of measured and predicted phases of these elements, in the same method. Most of those were relaxed by a learned potential and then loosely by DFT, which in a few left the potential's cell as it was.", "In our tests the cohesive energies of 22 transition metals missed by 0.4 eV per atom on average, and a compound carries its elements' errors in proportion.", "A label such as As1 counts that element's sites, in the structure's order.", "The formation energy is relative to bcc Li, bcc Ba, fcc Cu and grey As.", "Our list of phases has no other structure of this formula, so none was compared."], "caution": "Some of these results are doubtful; see the notes after them.", "values": {"formation_energy_eV_per_atom": -1.034, "energy_above_hull_meV_per_atom": 18, "cohesive_energy_eV_per_atom": 3.75, "band_gap_eV": 0.64, "gap_is_direct": false, "least_direct_gap_eV": 0.8, "density_g_per_cm3": 5.34, "volume_Å3_per_atom": 25.66, "magnetic_order": "none", "dimensions_of_bonding": 3, "is_polar": false, "nearest_neighbours_Å": {"Cu–As": 2.57, "Li–As": 2.57, "Ba–Cu": 3.41}, "neighbours": {"Li": "3 As at 2.57 Å and 6 Ba at 3.42 Å [LiAs₃ trigonal plane]", "Ba": "3 Cu at 3.41 Å, 6 As (3 at 3.41 and 3 at 3.42 Å) and 3 Li at 3.42 Å [BaAs₆ octahedron, angles 81 to 99°]", "Cu": "3 As at 2.57 Å and 6 Ba at 3.41 Å [CuAs₃ trigonal plane]", "As1": "3 Cu at 2.57 Å and 6 Ba at 3.41 Å", "As2": "3 Li at 2.57 Å and 6 Ba at 3.42 Å"}, "lowest_mixture_of_other_formulas": [{"formula": "BaCuAs", "space_group": "P6_3/mmc", "share_of_atoms": 0.5, "formation_energy_eV_per_atom": -0.912, "structure_is_from": "the Materials Project"}, {"formula": "LiBaAs", "space_group": "P6_3/mmc", "share_of_atoms": 0.5, "formation_energy_eV_per_atom": -1.191, "structure_is_by_analogy": true}], "energy_above_that_mixture_meV_per_atom": 18}, "structure": {"cell": {"a": 4.444, "c": 9.002}, "sites": [["Li", "1a", 0, 0, 0], ["Ba", "2h", "1/3", "2/3", 0.2512], ["Cu", "1f", "2/3", "1/3", 0.5], ["As", "1b", 0, 0, 0.5], ["As", "1e", "2/3", "1/3", 0]], "relaxed_in": "r²SCAN+rVV10", "before_relaxation": {"source": "a calculated one from the Open Quantum Materials Database", "space_group": "P-6m2", "cell": {"a": 4.485, "c": 9.105}, "sites": [["Li", "1a", 0, 0, 0], ["Ba", "2h", "1/3", "2/3", 0.2504], ["Cu", "1f", "2/3", "1/3", 0.5], ["As", "1b", 0, 0, 0.5], ["As", "1e", "2/3", "1/3", 0]]}}, "notes_on_the_results": {"notes": ["With a gap as narrow as this crystal's, r²SCAN+rVV10 can put the wrong valley lowest, as it does in Ge.", "Through its 3 As, Li shares edges with 6 Ba, and corners with 6 Li (Li–As–Li 120°) and 6 Ba. Through its 6 As, Ba shares faces with 2 Ba, edges with 3 Li, 6 Ba and 3 Cu, and corners with 3 Li, 12 Ba (Ba–As–Ba 136°) and 3 Cu. Through its 3 As, Cu shares edges with 6 Ba, and corners with 6 Ba and 6 Cu (Cu–As–Cu 120°).", "No moments survive from a start with parallel spins.", "The band gap is indirect, from Γ to M. The least direct gap lies at Γ.", "At its size, the gap in r²SCAN+rVV10 is typically 20 to 40% too narrow, by our tests, and can be under half the real one."], "on_the_method": {"known_error": "On compounds with a large volume per atom in our tests, it missed measured formation enthalpies by 0.06 eV per atom and volumes by 1.7% on average. Its competing phases and elements may have used any of our builds. Put on one zero, their energies agreed within 0.13 meV per atom in nine of ten, but about one magnetic run in fifty ended in another state."}}, "run_times": {"relaxation_and_ground_state": ["The learned potential PET-MAD, first guess at the structure, which DFT may not use (6 atoms): 12 s on 4 vCPUs (Intel Xeon).", "r²SCAN+rVV10 single point, 3 runs (6 atoms): from 10 s (75 k-points, spin-polarised) to 13 s (324 k-points) on 4 vCPUs (Intel Xeon), summing to 36 s.", "r²SCAN+rVV10 relaxation (6 atoms, 196 k-points, 5 steps): 17 s on 4 vCPUs (Intel Xeon).", "r²SCAN+rVV10 single point with band energies, 2 runs (6 atoms, 196 k-points): 10 s (bands at 8 k-points) and 23 s (bands at 77 k-points) on 4 vCPUs (Intel Xeon).", "Together these used 6.5 vCPU-minutes."]}}